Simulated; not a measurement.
{"formula": "Cs2Mn(SO4)2·6H2O", "space_group": "P2_1/c", "property": "phonon spectrum", "method": {"name": "harmonic phonons by finite displacements in r²SCAN+U", "program": "The DFT code for the forces and phonopy 4.13 for the interpolation, with our own scripts for the force constants and sums", "known_error": "In our tests of r²SCAN on magnetic insulators, mostly with a U, the highest optical frequency at Γ, without any longitudinal shift, was typically 1% from the measured one and at worst 35% (17 crystals), and the entropy, which lacks the spins' part, up to 22% too low (4)."}, "notes": ["The force constants are from frozen waves at 8 distinct wavevectors, on a superlattice that is at least 12 Å across.", "The LO–TO splitting is from Born charges and ε∞ found by perturbation theory with PBEsol+U, on the crystal as relaxed in PBEsol+U, with a U of 3.9 eV on Mn, so the longitudinal modes and the highest frequency are less sure than the rest.", "The optical frequencies at Γ are without the shift of the longitudinal modes.", "The sums over the modes are given whether or not the crystal survives to each temperature, and leave out anharmonicity, thermal expansion and the spins' part.", "An instability between the calculated wavevectors could be missed, as could a weak one to a uniform strain.", "The Debye temperature is that of a Debye spectrum with the same mean frequency, and can lie far from the usual one, which rests on the sound waves.", "The dispersion's lines are in the reciprocal axes of the conventional cell, and run from Γ up to the wave that doubles the primitive cell. A point with * is interpolated, which is least sure for the lowest branches, and can make a real mode imaginary. At ζ = 0 the longitudinal modes have their shift for that direction. Only the lowest and the highest modes are listed, and … stands for the rest.", "Wavevectors q are in the reciprocal axes of the conventional cell.", "The remaining notes are on the crystal's structure and ground state.", "In our tests on oxides of divalent Mn or Ni, the gap in r²SCAN with a U was mostly too narrow, by up to 1.8 eV.", "r²SCAN+U can choose the wrong magnetic order, or give one to a crystal that really has none."], "caution": "The crystal's structure or ground state is in some doubt; see the notes after the results.", "structure": {"cell": {"a": 6.389, "b": 12.954, "c": 9.385, "beta": 107.09}, "sites": [["Cs", "4e", 0.3546, 0.1439, 0.6327], ["Mn", "2a", 0, 0, 0], ["H", "4e", 0.025, 0.6869, 0.6576], ["H", "4e", 0.0796, 0.6012, 0.7814], ["H", "4e", 0.0897, 0.1314, 0.2425], ["H", "4e", 0.3209, 0.1026, 0.2188], ["H", "4e", 0.3182, 0.6439, 0.5206], ["H", "4e", 0.3444, 0.5659, 0.4015], ["S", "4e", 0.2615, 0.6442, 0.1023], ["O", "4e", 0.0008, 0.1139, 0.8237], ["O", "4e", 0.0614, 0.681, 0.1374], ["O", "4e", 0.1647, 0.1148, 0.1682], ["O", "4e", 0.2012, 0.5783, 0.968], ["O", "4e", 0.3041, 0.5702, 0.4944], ["O", "4e", 0.3983, 0.5825, 0.2299], ["O", "4e", 0.3917, 0.7339, 0.0797]], "relaxed_in": "r²SCAN+U (U = 1.7 eV on Mn)", "starting_structure": "a measured one from the Crystallography Open Database"}, "values": {"has_imaginary_modes": false, "highest_frequency_cm-1": 3517, "optical_frequencies_at_gamma_cm-1": [30, 32, 39, 40, 43, 45, 47, 51, 52, 58, 60, 67, 70, 71, 77, 78, 81, 83, 85, 90, 96, 96, 100, 104, 106, 108, 110, 112, 113, 116, 118, 122, 123, 127, 129, 133, 135, 135, 136, 137, 138, 146, 147, 150, 154, 156, 160, 161, 164, 179, 181, 216, 218, 218, 222, 228, 231, 232, 237, 240, 247, 253, 260, 296, 299, 306, 321, 338, 339, 348, 350, 366, 368, 380, 380, 434, 436, 438, 441, 454, 455, 461, 464, 564, 568, 586, 593, 597, 597, 604, 605, 608, 612, 612, 616, 617, 622, 628, 629, 647, 649, 649, 652, 670, 675, 677, 683, 729, 729, 732, 740, 781, 789, 789, 791, 800, 805, 809, 811, 823, 824, 824, 829, 856, 859, 864, 867, 874, 876, 878, 882, 977, 977, 978, 978, 1068, 1069, 1071, 1074, 1090, 1097, 1111, 1111, 1126, 1130, 1132, 1158, 1630, 1631, 1631, 1633, 1667, 1668, 1669, 1671, 1683, 1683, 1683, 1685, 3340, 3342, 3343, 3344, 3354, 3354, 3356, 3357, 3358, 3365, 3366, 3373, 3374, 3382, 3388, 3429, 3451, 3453, 3459, 3461, 3472, 3477, 3478, 3487], "highest_longitudinal_frequency_at_gamma_cm-1": 3517, "frequencies_at_zone_boundary_cm-1": {"q = (0, 1/2, 0)": [17, 17, 21, 21, 42, 42, 45, 45, 45, 45, 51, 51, 58, 58, 67, 67, 70, 70, 75, 75, 84, 84, 91, 91, 101, 101, 103, 103, 110, 110, 117, 117, 118, 118, 120, 120, 127, 127, 134, 134, 139, 139, 141, 141, 146, 146, 152, 152, 163, 163, 164, 164, 180, 180, 216, 216, 220, 220, 229, 229, 235, 235, 244, 244, 259, 259, 297, 297, 312, 312, 341, 341, 352, 352, 368, 368, 380, 380, 435, 435, 440, 440, 454, 454, 463, 463, 567, 567, 590, 590, 598, 598, 604, 604, 609, 609, 615, 615, 622, 622, 629, 629, 650, 650, 651, 651, 672, 672, 683, 683, 729, 729, 744, 744, 784, 784, 791, 791, 802, 802, 811, 811, 824, 824, 827, 827, 858, 858, 865, 865, 876, 876, 879, 879, 977, 977, 978, 978, 1069, 1069, 1074, 1074, 1092, 1092, 1117, 1117, 1130, 1130, 1159, 1159, 1631, 1631, 1632, 1632, 1667, 1667, 1671, 1671, 1683, 1683, 1685, 1685, 3341, 3341, 3344, 3344, 3354, 3354, 3357, 3357, 3365, 3365, 3368, 3368, 3379, 3379, 3427, 3427, 3453, 3453, 3462, 3462, 3474, 3474, 3485, 3485], "q = (0, 0, 1/2)": [25, 25, 35, 35, 36, 36, 41, 41, 47, 47, 52, 52, 57, 57, 69, 69, 76, 76, 81, 81, 88, 88, 90, 90, 99, 99, 103, 103, 106, 106, 109, 109, 116, 116, 120, 120, 126, 126, 130, 130, 135, 135, 144, 144, 144, 144, 159, 159, 170, 170, 177, 177, 184, 184, 212, 212, 218, 218, 224, 224, 233, 233, 247, 247, 260, 260, 289, 289, 311, 311, 341, 341, 349, 349, 372, 372, 381, 381, 437, 437, 438, 438, 457, 457, 460, 460, 561, 561, 590, 590, 599, 599, 603, 603, 612, 612, 614, 614, 621, 621, 629, 629, 647, 647, 651, 651, 671, 671, 682, 682, 728, 728, 736, 736, 786, 786, 789, 789, 806, 806, 809, 809, 824, 824, 829, 829, 862, 862, 862, 862, 874, 874, 882, 882, 977, 977, 978, 978, 1066, 1066, 1073, 1073, 1098, 1098, 1109, 1109, 1143, 1143, 1154, 1154, 1631, 1631, 1634, 1634, 1668, 1668, 1670, 1670, 1683, 1683, 1685, 1685, 3342, 3342, 3346, 3346, 3354, 3354, 3357, 3357, 3360, 3360, 3372, 3372, 3389, 3389, 3409, 3409, 3454, 3454, 3465, 3465, 3480, 3480, 3490, 3490], "q = (0, 1/2, 1/2)": [32, 32, 35, 35, 39, 39, 40, 40, 48, 48, 54, 54, 56, 56, 64, 64, 71, 71, 83, 83, 86, 86, 93, 93, 102, 102, 103, 103, 105, 105, 109, 109, 114, 114, 120, 120, 124, 124, 131, 131, 140, 140, 140, 140, 150, 150, 156, 156, 171, 171, 179, 179, 185, 185, 211, 211, 218, 218, 228, 228, 232, 232, 246, 246, 257, 257, 287, 287, 312, 312, 340, 340, 350, 350, 372, 372, 382, 382, 437, 437, 438, 438, 457, 457, 460, 460, 561, 561, 590, 590, 598, 598, 603, 603, 612, 612, 614, 614, 621, 621, 629, 629, 647, 647, 651, 651, 672, 672, 682, 682, 728, 728, 737, 737, 785, 785, 790, 790, 807, 807, 807, 807, 825, 825, 828, 828, 861, 861, 864, 864, 876, 876, 880, 880, 977, 977, 978, 978, 1067, 1067, 1073, 1073, 1099, 1099, 1107, 1107, 1143, 1143, 1156, 1156, 1631, 1631, 1633, 1633, 1668, 1668, 1671, 1671, 1684, 1684, 1685, 1685, 3343, 3343, 3345, 3345, 3354, 3354, 3356, 3356, 3360, 3360, 3370, 3370, 3392, 3392, 3408, 3408, 3454, 3454, 3465, 3465, 3482, 3482, 3486, 3486], "q = (1/2, 0, 0)": [33, 36, 37, 39, 40, 42, 43, 49, 53, 54, 54, 54, 62, 65, 68, 74, 78, 79, 80, 83, 87, 92, 94, 96, 96, 100, 103, 103, 103, 104, 106, 109, 114, 118, 122, 123, 124, 127, 127, 128, 129, 132, 133, 138, 145, 149, 151, 152, 153, 163, 167, 172, 176, 187, 217, 224, 225, 225, 232, 237, 237, 238, 243, 252, 256, 257, 287, 287, 308, 311, 338, 339, 343, 345, 359, 362, 392, 397, 438, 439, 442, 444, 453, 453, 456, 463, 564, 565, 584, 589, 597, 599, 607, 607, 607, 610, 612, 616, 619, 622, 629, 631, 655, 660, 661, 662, 668, 675, 676, 684, 730, 735, 737, 740, 779, 786, 792, 797, 806, 812, 815, 816, 828, 830, 833, 836, 852, 856, 858, 860, 870, 874, 875, 878, 977, 977, 977, 977, 1076, 1081, 1081, 1082, 1098, 1107, 1111, 1117, 1131, 1134, 1137, 1147, 1631, 1631, 1631, 1632, 1668, 1668, 1669, 1670, 1682, 1682, 1683, 1683, 3342, 3344, 3347, 3351, 3353, 3357, 3363, 3364, 3364, 3366, 3367, 3371, 3373, 3384, 3389, 3407, 3440, 3443, 3444, 3445, 3496, 3498, 3501, 3512], "q = (1/2, 0, 1/2)": [34, 34, 39, 39, 42, 42, 45, 45, 47, 47, 56, 56, 62, 62, 71, 71, 81, 81, 83, 83, 86, 86, 95, 95, 97, 97, 102, 102, 105, 105, 109, 109, 110, 110, 115, 115, 126, 126, 129, 129, 135, 135, 141, 141, 144, 144, 151, 151, 165, 165, 178, 178, 186, 186, 214, 214, 221, 221, 233, 233, 235, 235, 249, 249, 257, 257, 293, 293, 300, 300, 338, 338, 345, 345, 361, 361, 396, 396, 438, 438, 443, 443, 455, 455, 459, 459, 561, 561, 586, 586, 596, 596, 608, 608, 611, 611, 612, 612, 621, 621, 631, 631, 657, 657, 661, 661, 670, 670, 682, 682, 735, 735, 736, 736, 781, 781, 798, 798, 808, 808, 814, 814, 829, 829, 835, 835, 853, 853, 858, 858, 872, 872, 876, 876, 977, 977, 977, 977, 1079, 1079, 1082, 1082, 1105, 1105, 1121, 1121, 1130, 1130, 1138, 1138, 1631, 1631, 1632, 1632, 1668, 1668, 1669, 1669, 1682, 1682, 1684, 1684, 3342, 3342, 3347, 3347, 3352, 3352, 3359, 3359, 3363, 3363, 3369, 3369, 3386, 3386, 3403, 3403, 3441, 3441, 3445, 3445, 3499, 3499, 3506, 3506], "q = (1/2, 1/2, 1/2)": [34, 34, 40, 40, 41, 41, 46, 46, 48, 48, 56, 56, 60, 60, 74, 74, 77, 77, 82, 82, 87, 87, 95, 95, 96, 96, 104, 104, 106, 106, 110, 110, 111, 111, 117, 117, 121, 121, 130, 130, 136, 136, 142, 142, 144, 144, 151, 151, 164, 164, 182, 182, 183, 183, 213, 213, 223, 223, 232, 232, 235, 235, 249, 249, 257, 257, 293, 293, 300, 300, 338, 338, 345, 345, 361, 361, 396, 396, 438, 438, 443, 443, 456, 456, 458, 458, 561, 561, 586, 586, 596, 596, 608, 608, 612, 612, 612, 612, 621, 621, 630, 630, 658, 658, 660, 660, 672, 672, 682, 682, 736, 736, 736, 736, 781, 781, 798, 798, 809, 809, 812, 812, 830, 830, 835, 835, 855, 855, 857, 857, 872, 872, 876, 876, 977, 977, 977, 977, 1080, 1080, 1081, 1081, 1109, 1109, 1113, 1113, 1131, 1131, 1141, 1141, 1631, 1631, 1632, 1632, 1668, 1668, 1669, 1669, 1682, 1682, 1684, 1684, 3344, 3344, 3345, 3345, 3352, 3352, 3358, 3358, 3364, 3364, 3368, 3368, 3386, 3386, 3403, 3403, 3442, 3442, 3444, 3444, 3501, 3501, 3504, 3504], "q = (1/2, 1/2, 0)": [35, 35, 37, 37, 42, 42, 49, 49, 49, 49, 55, 55, 62, 62, 72, 72, 78, 78, 85, 85, 89, 89, 97, 97, 98, 98, 101, 101, 102, 102, 110, 110, 117, 117, 119, 119, 124, 124, 129, 129, 131, 131, 136, 136, 147, 147, 152, 152, 158, 158, 168, 168, 182, 182, 218, 218, 228, 228, 235, 235, 238, 238, 245, 245, 258, 258, 287, 287, 308, 308, 338, 338, 344, 344, 361, 361, 394, 394, 438, 438, 443, 443, 453, 453, 460, 460, 564, 564, 586, 586, 598, 598, 607, 607, 608, 608, 614, 614, 620, 620, 630, 630, 657, 657, 661, 661, 672, 672, 680, 680, 732, 732, 740, 740, 781, 781, 796, 796, 807, 807, 816, 816, 831, 831, 834, 834, 854, 854, 858, 858, 874, 874, 875, 875, 977, 977, 977, 977, 1078, 1078, 1082, 1082, 1104, 1104, 1112, 1112, 1127, 1127, 1149, 1149, 1631, 1631, 1632, 1632, 1668, 1668, 1670, 1670, 1682, 1682, 1683, 1683, 3343, 3343, 3350, 3350, 3352, 3352, 3364, 3364, 3366, 3366, 3369, 3369, 3376, 3376, 3401, 3401, 3441, 3441, 3445, 3445, 3496, 3496, 3507, 3507]}, "dispersion_cm-1": {"(ζ, 0, 0)": {"ζ = 0": [0, 0, 0, 30, 32, 39, 41, 43, 45, 47, 51, 52, 58, 60, 67, 70, 75, "…", 3461, 3477, 3478, 3487, 3492], "ζ = 1/4*": [18, 23, 33, 41, 41, 42, 44, 46, 46, 50, 51, 53, 60, 61, 68, "…", 3451, 3488, 3492, 3495, 3502], "ζ = 1/2": [33, 36, 37, 39, 40, 42, 43, 49, 53, 54, 54, 54, 62, 65, 68, 74, "…", 3445, 3496, 3498, 3501, 3512]}, "(0, ζ, 0)": {"ζ = 0": [0, 0, 0, 30, 32, 39, 40, 43, 45, 47, 51, 52, 58, 60, 67, 70, 71, "…", 3465, 3472, 3478, 3479, 3487], "ζ = 1/4*": [9, 11, 23, 27, 29, 41, 42, 43, 46, 49, 51, 54, 55, 61, 67, "…", 3464, 3473, 3476, 3482, 3487], "ζ = 1/2": [17, 17, 21, 21, 42, 42, 45, 45, 45, 45, 51, 51, 58, 58, 67, 67, 70, 70, 75, 75, 84, 84, 91, 91, 101, 101, 103, 103, 110, 110, "…", 3427, 3427, 3453, 3453, 3462, 3462, 3474, 3474, 3485, 3485]}, "(0, 0, ζ)": {"ζ = 0": [0, 0, 0, 30, 32, 39, 40, 43, 45, 47, 51, 52, 58, 61, 67, 70, 71, "…", 3465, 3477, 3478, 3487, 3497], "ζ = 1/4*": [15, 19, 29, 31, 34, 39, 41, 43, 43, 48, 49, 55, 60, 63, 64, "…", 3464, 3465, 3479, 3479, 3488, 3495], "ζ = 1/2": [25, 25, 35, 35, 36, 36, 41, 41, 47, 47, 52, 52, 57, 57, 69, 69, 76, 76, 81, 81, 88, 88, 91, 91, 99, 99, 103, 103, 106, 106, "…", 3409, 3409, 3454, 3454, 3465, 3465, 3480, 3480, 3490, 3490]}}, "density_of_states": {"bin_width_cm-1": 200, "percent_of_modes": [29, 13, 8, 14, 11, 6, 0, 0, 6, 0, 0, 0, 0, 0, 0, 0, 8, 5]}, "mean_frequency_cm-1": 910, "mean_frequency_by_element_cm-1": {"Cs": 57, "Mn": 175, "H": 1700, "S": 670, "O": 441}, "debye_temperature_of_the_mean_frequency_K": 1746, "widest_gap_cm-1": 1655, "branch_groups": [{"branches": 54, "range_cm-1": [0, 189], "kinetic_energy_percent": {"O": 60, "Cs": 22}}, {"branches": 12, "range_cm-1": [211, 260], "kinetic_energy_percent": {"O": 87}}, {"branches": 4, "range_cm-1": [287, 321], "kinetic_energy_percent": {"O": 90}}, {"branches": 6, "range_cm-1": [338, 372], "kinetic_energy_percent": {"O": 77, "Mn": 16}}, {"branches": 2, "range_cm-1": [380, 397], "kinetic_energy_percent": {"O": 69, "Mn": 24}}, {"branches": 4, "range_cm-1": [434, 444], "kinetic_energy_percent": {"O": 97}}, {"branches": 4, "range_cm-1": [453, 464], "kinetic_energy_percent": {"O": 97}}, {"branches": 2, "range_cm-1": [561, 571], "kinetic_energy_percent": {"H": 66, "O": 26}}, {"branches": 14, "range_cm-1": [584, 631], "kinetic_energy_percent": {"O": 60, "H": 23, "S": 16}}, {"branches": 8, "range_cm-1": [647, 689], "kinetic_energy_percent": {"H": 90}}, {"branches": 4, "range_cm-1": [726, 745], "kinetic_energy_percent": {"H": 92}}, {"branches": 12, "range_cm-1": [779, 836], "kinetic_energy_percent": {"H": 95}}, {"branches": 8, "range_cm-1": [852, 885], "kinetic_energy_percent": {"H": 95}}, {"branches": 4, "range_cm-1": [977, 978], "kinetic_energy_percent": {"O": 99}}, {"branches": 12, "range_cm-1": [1066, 1159], "kinetic_energy_percent": {"O": 54, "S": 45}}, {"branches": 4, "range_cm-1": [1630, 1634], "kinetic_energy_percent": {"H": 94}}, {"branches": 4, "range_cm-1": [1667, 1671], "kinetic_energy_percent": {"H": 93}}, {"branches": 4, "range_cm-1": [1682, 1685], "kinetic_energy_percent": {"H": 93}}, {"branches": 16, "range_cm-1": [3340, 3429], "kinetic_energy_percent": {"H": 94}}, {"branches": 8, "range_cm-1": [3440, 3517], "kinetic_energy_percent": {"H": 94}}], "zero_point_energy_meV_per_atom": 169.2, "vibrational_free_energy_meV_per_atom": {"50 K": 169, "100 K": 166, "200 K": 156, "298 K": 141, "600 K": 68, "1000 K": -72}, "vibrational_entropy_J_per_K_mol_atoms": {"50 K": 2.6, "100 K": 6.4, "200 K": 12.6, "298 K": 17.4, "600 K": 28.5, "1000 K": 38.5}, "isochoric_heat_capacity_J_per_K_mol_atoms": {"50 K": 4.0, "100 K": 7.1, "200 K": 10.8, "298 K": 13.5, "600 K": 18.1, "1000 K": 20.7}, "isochoric_specific_heat_at_298_K_J_per_g_K": 0.675, "mean_on_site_force_constant_N_per_m": {"Cs": 33, "Mn": 154, "H": 258, "S": 1222, "O": 433}, "rms_displacement_along_one_axis_at_298_K_Å": {"Cs": 0.17, "Mn": 0.14, "H": 0.196, "S": 0.136, "O": 0.169}, "rms_displacement_along_one_axis_at_0_K_Å": {"Cs": 0.052, "Mn": 0.054, "H": 0.138, "S": 0.051, "O": 0.076}, "rms_displacement_by_axis_at_298_K_Å": {"Cs": {"a": 0.169, "b": 0.168, "c": 0.169}, "Mn": {"a": 0.143, "b": 0.142, "c": 0.134}, "H": {"a": 0.194, "b": 0.2, "c": 0.191}, "S": {"a": 0.141, "b": 0.138, "c": 0.13}, "O": {"a": 0.172, "b": 0.169, "c": 0.165}}}, "ground_state": {"method": "r²SCAN+U", "program": "dft", "energy_above_hull_meV_per_atom": 0, "magnetic_order": "ferromagnetic", "kind_of_order_is_decided_in_this_method": false}, "notes_on_the_results": {"notes": ["The zone's boundary is listed only where a wave doubles the cell. The softest mode there has 45% of its kinetic energy on Cs and 35% on O, and moves the atoms mostly along a.", "The forces are those of its calculated ferromagnetic order at 0 K.", "The remaining notes are on the crystal's structure and ground state.", "The magnetic order is undecided, since the lowest states are too close to rank with confidence.", "The gap depends on the order: in r²SCAN+U and on the same k-points, another state, with opposed spins and no net moment, has a gap that is 0.07 eV wider."]}, "run_times": {"this_property": ["r²SCAN+U single point, 431 runs (spin-polarised): from 34 s (62 atoms, 24 k-points) to 4.1 min (124 atoms, 12 k-points) on 16 vCPUs, summing to 11 h.", "PBEsol+U single point, 2 runs (62 atoms, spin-polarised): 25 s (12 k-points) and 43 s (48 k-points) on 16 vCPUs (Intel Xeon).", "PBEsol+U relaxation (62 atoms, 12 k-points, spin-polarised, 7 steps): 42 s on 16 vCPUs (Intel Xeon).", "PBEsol+U single point with band energies, 2 runs (62 atoms, 48 k-points, spin-polarised): 65 s (bands at 20 k-points) and 2.7 min (bands at 69 k-points) on 16 vCPUs (Intel Xeon).", "PBEsol+U DFPT permittivity and Born charges with their ground state (62 atoms, 12 k-points, further k-points of its own for the field's response, spin-polarised): 2.7 min on 16 vCPUs (Intel Xeon).", "phonopy, phonon spectrum and thermal properties from given force constants (62 atoms): 66 s on 4 vCPUs (Intel Xeon).", "phonopy, phonon density of states from given force constants (62 atoms): 6 s on 4 vCPUs (Intel Xeon).", "phonopy, phonon dispersion from given force constants (62 atoms): 4 s on 4 vCPUs (Intel Xeon).", "Together these used 176 vCPU-hours."]}}